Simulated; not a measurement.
{"formula": "Li2NpPuN4", "space_group": "I-4m2", "property": "Mössbauer parameters", "of": {"nucleus": "237Np"}, "method": {"name": "r²SCAN", "program": "dft", "known_error": "In our tests its isomer shifts missed 6 measured ones by 6 mm/s on average, of a range of 92."}, "notes": ["The parameters are for atoms at rest. They are calculated with harder PAW data than usual. Velocities are for the γ ray of 59.54 keV. The coupling is eQVzz, for the ground level's tabulated quadrupole moment Q of +3886 mb (Stone, IAEA, INDC(NDS)-0833, 2021).", "The isomer shift is against NpAl₂, from the density at the nucleus by a straight line that is fitted to the measured shifts of 6 sites. So few sites, of which only one is in a metal, make the known error itself unsure. The one of Np(VI) was missed by 16 mm/s when it was left out of the fit. We haven't compared this nucleus's calculated couplings with measured ones.", "Spin–orbit coupling is left out, which can move the gradients at and beside Np and Pu. In our tests it moved some heavy elements' by next to nothing, and Bi's in Bi₂Se₃ by over half.", "The gradients are those of the magnetic state, whose order, uneven filling of the orbitals or slight distortion can give a site a gradient or an asymmetry that the structure's symmetry forbids.", "The remaining notes are on the crystal's structure and ground state.", "A partly filled 5f shell has several states in r²SCAN, and a calculation can end in one that is up to 0.1 eV per atom above the lowest, with another gap and another ranking of the magnetic orders.", "The ground state's moments on neptunium and plutonium are the spins alone, without the orbital moments that spin–orbit coupling brings. The real moments on neptunium and plutonium, and their order, may be quite different, or they may vanish.", "r²SCAN puts the filled 5f levels of neptunium and plutonium too high and the empty ones too low, so the real gap may be much wider than r²SCAN's.", "The ground state's two gaps alone don't show whether spin–orbit coupling has inverted the bands.", "With spin–orbit coupling a gap in r²SCAN is usually too narrow, unless the bands are inverted, so it needn't be nearer the real one than the gap without.", "r²SCAN can choose the wrong magnetic order, or give one to a crystal that really has none."], "caution": "The crystal's structure or ground state is in some doubt; see the notes after the results.", "values": {"sites": {"Np": {"isomer_shift_mm_per_s": -47, "quadrupole_coupling_mm_per_s": null}}}, "structure": {"cell": {"a": 4.355, "c": 10.967}, "sites": [["Li", "2a", 0, 0, 0], ["Li", "2c", 0, 0.5, 0.25], ["Np", "2b", 0, 0, 0.5], ["Pu", "2d", 0, 0.5, 0.75], ["N", "4e", 0, 0, 0.3035], ["N", "4f", 0, 0.5, 0.5303]], "relaxed_in": "r²SCAN", "starting_structure": "a calculated one from the Alexandria database"}, "ground_state": {"method": "r²SCAN", "program": "dft", "energy_above_hull_meV_per_atom": 0, "magnetic_order": "ferromagnetic", "kind_of_order_is_decided_in_this_method": false}, "notes_on_the_results": {"notes": ["At Np the calculation gives a quadrupole coupling eQVzz of −13.11 mm/s, from Vzz = −6.70 along c (towards a neighbouring N) and η = 0.01, with Vzz in 10²¹ V/m².", "No quadrupole coupling is given as a value, since the f shell may be partly filled, and this calculation can't be relied on for which of its orbitals are filled.", "No hyperfine field is given, since at Np it usually comes mostly from the 5f electrons' orbital moment, which needs spin–orbit coupling.", "The remaining notes are on the crystal's structure and ground state.", "The magnetic order is undecided, since an order that lay near or below parallel spins in rougher runs has no final run on this structure.", "The gap depends on the magnetic order: on the k-points of the final runs in r²SCAN, an order with opposed spins at +12.9 meV per Np or Pu atom has a gap about 0.6 eV wider than the given order's.", "A distortion to a lower symmetry strains the crystal by up to 0.2% and shifts atoms by up to 0.01 Å, which is averaged out in the structure that is given."]}, "run_times": {"this_property": ["r²SCAN single point with electric field gradients (16 atoms, 288 k-points, spin-polarised, 800 eV cutoff): 8.0 min on 16 vCPUs (Intel Xeon)."]}}